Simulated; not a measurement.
{"formula": "Sc3Pd4Cu", "space_group": "R-3m", "property": "electric field gradients and quadrupole couplings", "method": {"name": "r²SCAN", "program": "our DFT code", "known_error": "In our tests on 74 crystals, 83 quadrupole couplings of various elements lay typically 10% from the measured ones, and within 25% four times in five, though small ones can be far off."}, "notes": ["The gradients are for atoms at rest. Vzz is the tensor's principal value of largest size. A coupling is the size of eQVzz/h, for the isotope's tabulated quadrupole moment Q (Stone, IAEA, INDC(NDS)-0833, 2021). A site's number counts its element's sites in the structure's order."], "caution": "Some of these results are doubtful; see the notes after them.", "values": {"sites": {"Sc1": {"Vzz_1e21_V_per_m2": 0.51, "asymmetry": 0.0, "isotope": "45Sc", "quadrupole_coupling_size_MHz": 2.72, "highest_NQR_line_MHz": 0.583}, "Sc2": {"Vzz_1e21_V_per_m2": 1.35, "asymmetry": 0.0, "isotope": "45Sc", "quadrupole_coupling_size_MHz": 7.2, "highest_NQR_line_MHz": 1.54}, "Pd1": {"Vzz_1e21_V_per_m2": 10.4, "asymmetry": 0.0, "isotope": "105Pd", "quadrupole_coupling_size_MHz": 165, "highest_NQR_line_MHz": 49.6}, "Pd2": {"Vzz_1e21_V_per_m2": -4.57, "asymmetry": 0.0, "isotope": "105Pd", "quadrupole_coupling_size_MHz": 72.9, "highest_NQR_line_MHz": 21.9}, "Cu": {"Vzz_1e21_V_per_m2": -0.17, "asymmetry": 0.0, "Vzz_axis": "along c (towards a neighbouring Pd)", "isotope": "63Cu", "quadrupole_coupling_size_MHz": 0.904, "highest_NQR_line_MHz": 0.452}}}, "structure": {"cell": {"a": 4.556, "c": 22.16}, "sites": [["Sc", "3a", 0, 0, 0], ["Sc", "6c", 0, 0, 0.2412], ["Pd", "6c", 0, 0, 0.121], ["Pd", "6c", 0, 0, 0.3755], ["Cu", "3b", 0, 0, 0.5]], "relaxed_in": "r²SCAN", "starting_structure": "a calculated one from the Alexandria database"}, "ground_state": {"method": "r²SCAN", "program": "our DFT code", "energy_above_hull_meV_per_atom": 52, "magnetic_order": "none"}, "notes_on_the_results": {"notes": ["At Cu, a coarser mesh of k-points changes the gradient by 5%.", "By Löwdin's projections, Cu's d orbitals hold 9.77 electrons, and dxy + dx²−y² − (dxz + dyz)/2 − dz² is +0.01, with z along the axis of Vzz. These counts move charge from anions to cations, so they compare only between sites with like neighbours, and to about 0.03 electron. A positive imbalance makes Vzz more positive, but uneven p orbitals, which aren't counted, often outweigh it.", "The gradient at Pd1 and Pd2 is what is left of large parts that cancel. In our repeats of gradients over 0.3 × 10²¹ V/m² that passed our other checks, our DFT code's and VASP's sizes differed by over a quarter at 3 of 36 sites of Pd and 12 of 55 of Pt.", "At Sc1, Sc2, Pd1 and Pd2, a coarser mesh of k-points may change the gradient by up to a quarter, or by 0.04 × 10²¹ V/m² where it is small."]}, "run_times": {"this_property": ["Our DFT code, r²SCAN single point with electric field gradients (8 atoms, 2,916 k-points): 15 s on 16 vCPUs (AMD EPYC).", "Our DFT code, r²SCAN single point with electric field gradients (8 atoms, 1,372 k-points): 29 s on 4 vCPUs (AMD EPYC).", "Our DFT code, r²SCAN single point (8 atoms, 864 k-points): 28 s on 4 vCPUs (AMD EPYC).", "Together these used 7.8 vCPU-minutes."]}}